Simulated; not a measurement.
{"formula": "Pu5Pt3", "space_group": "P6_3/mcm", "property": "optical response and colour of a metal", "method": {"name": "r²SCAN", "program": "dft", "known_error": "In our tests on 21 metals, its reflectance near 633 nm missed the measured one by 4 percentage points in the median, but by 19 to 28 in copper, TiN and AuAl₂, and in an earlier test by 38 in VN."}, "notes": ["The spectrum is that of independent particles, without local fields or spin–orbit coupling. The free electrons' damping isn't calculated, but taken as 0.1 eV. The transitions between bands are smeared by 0.1 eV, and their lifetimes, which would smooth peaks and dips, are left out.", "A reflectance is a flat surface's at normal incidence, and the colour is that of its mirror reflection in daylight. They and ε are means over polarisations. The film is free-standing and has that mean ε, and the sunlight is AM1.5G. The sphere is far smaller than the wavelength, and a value for a range is a mean over photon energy.", "The lowest plasmon is taken as the first energy at which ε₁ rises through zero with an ε₂ under 2, or under 5 if that zero is sharp. The strongest peak of energy loss can lie far higher. Over 8 eV ε₁ often grazes zero, so the plasmon can be many eV wide, and another zero could have counted. Its energy hasn't been tested against measurement.", "The remaining notes are on the crystal's structure and ground state.", "One compound that might be among its lowest competing phases, Pu₃₁Pt₂₀ (space group I4/mcm, with 102 atoms in its primitive cell), went uncalculated, so the energy above the hull may be too low.", "A partly filled 5f shell has several states in r²SCAN, and a calculation can end in one that is up to 0.1 eV per atom above the lowest, with another gap and another ranking of the magnetic orders. In our tests, r²SCAN's volumes for metals with moments on plutonium ran from 6% too small to 10% too large.", "The ground state's moments on plutonium are the spins alone, without the orbital moments that spin–orbit coupling brings. The real moments on plutonium, and their order, may be quite different, and in many such metals they vanish.", "DFT can miss strong correlation in the 5f bands of plutonium, so the real states at the Fermi level may be quite different.", "r²SCAN can give a metal moments that are too large, or that the real one lacks, and can choose the wrong order."], "caution": "Some of these results are doubtful; see the notes after them.", "values": {"unscreened_plasma_energy_of_free_electrons_eV": 0.95, "least_unscreened_plasma_energy_over_polarisations_eV": 0.73, "polarisation_of_plasmon_and_onset": "along c", "lowest_plasmon_eV": 13.27, "interband_onset_eV": null, "reflectance_percent": {"450 nm": 54, "550 nm": 58, "633 nm": 59, "650 nm": 59}, "permittivity_at_633_nm": {"ε1": -2.2, "ε2": 26}, "interband_ε2": {"0.5 eV": 88, "0.75 eV": 61, "1 eV": 49, "1.25 eV": 40, "1.5 eV": 31, "2 eV": 25, "3 eV": 13, "5 eV": 8.6}, "plasmonic_quality_−ε1/ε2_at_633_nm": 0.09, "colour_CIELAB": {"L*": 81, "a*": -1, "b*": 4, "C*": 4}, "sunlight_absorbed_by_an_opaque_piece_percent": 40, "daylight_through_a_10_nm_film_percent": 20, "width_of_hyperbolic_range_eV": 0.0, "absorption_of_a_small_sphere_in_water_um2_per_um3": {"400 to 700 nm": 15, "700 to 1350 nm": 4.2}, "mean_interband_ε2_from_800_to_2500_nm": 51}, "structure": {"cell": {"a": 8.629, "c": 6.014}, "sites": [["Pu", "4d", "1/3", "2/3", 0], ["Pu", "6g", 0.2507, 0, 0.25], ["Pt", "6g", 0.6202, 0, 0.25]], "relaxed_in": "r²SCAN", "starting_structure": "a measured one from the Crystallography Open Database"}, "ground_state": {"method": "r²SCAN", "program": "dft", "energy_above_hull_meV_per_atom": 6, "magnetic_order": "antiferromagnetic"}, "notes_on_the_results": {"notes": ["The free electrons' plasma energy is 0.95 eV (0.7 across c and 1.3 along c). The plasmon is given for light polarised along c, where the crystal conducts best. That polarisation's ε₁ first rises through zero at 1.73 eV, but with an ε₂ of 22 that is too damped to count as a plasmon. The lowest zero that is sharp, or has little loss, is the plasmon at 13.27 eV.", "For light polarised along c, the ε₂ of the transitions between bands is already over 1 at 0.3 eV, the lowest energy that is looked at, so no onset is given. A clear window, in which it stays under 1 just above the plasmon, is looked for only where the plasmon lies under 5 eV.", "At 633 nm, by axis, ε is −3.4 + 28i across c and 0.10 + 22i along c. Depending on the polarisation, it reflects 61% across c and 55% along c, a contrast of 6 points.", "The absorption of a small sphere of it in water has no strong, clear peak between 0.5 and 5 eV, but rises to 61 μm² per μm³ by 5 eV. The sphere's plasmon needs ε₁ near −3.5 and a small ε₂.", "From 0.75 eV to 1.58 eV, ε₁ is negative for one polarisation and positive for another, and that is the widest of several such stretches. But to count as hyperbolic it has to be larger in size than ε₂ in both, and no such range is 0.05 eV wide. Within that stretch it comes nearest at 1.18 eV, where ε is 3.9 + 44i across c and −3.6 + 41i along c.", "These are the figures of the magnetic order that is given, and can change much with that order. The plasma energy and colour can be far off if the moments are false. Correlation, which makes the electrons of a narrow f band heavier, is left out, so the real plasma energies are probably lower. Its magnetic order, with its orbitals, has less symmetry than the structure, and so adds to any difference between polarisations. Domains, or warmth, would average that part out. r²SCAN misplaces the f levels of Pu, so the transitions from or to them are unreliable.", "The remaining notes are on the crystal's structure and ground state.", "In its magnetic order, a distortion shifts atoms by up to 0.01 Å, which is averaged out in the structure that is given.", "Spin–orbit coupling takes the ground state's density of states at the Fermi level from 0.86 to 1.45 per eV per atom. So large a change may come from a sharp peak, and is then unreliable."]}, "run_times": {"this_property": ["r²SCAN single point with independent-particle optics (16 atoms, 288 k-points, 258 empty bands, k·p interpolation between the k-points, spin-polarised): 4.1 h on 16 vCPUs (AMD EPYC)."]}}